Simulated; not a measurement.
{"formula": "Mg6PtCu5", "space_group": "Cmmm", "property": "orbital make-up of the electronic states", "method": {"name": "r²SCAN, with Löwdin's projections of the states", "program": "our DFT code", "known_error": "In our tests on 61 crystals, our DFT code and VASP agreed within 0.05 eV on a centre and 1 point on a share nine times in ten, but another choice of orbitals often changes a share by 10 to 60% of itself, and typically moves a centre by 0.1 eV, or by 0.3 for an early metal's d and 0.7 for a metal's p."}, "notes": ["Our DFT code projects the states on free atoms' orbitals, made orthogonal by Löwdin's method, and our own script averages over energy, so counts and shares are approximate.", "A shell's centre is the mean energy of the middle 80% of its filled states, over all its element's atoms, and its marks are the means around their 10% and 90% points. Its count includes its share of the bonds, so a formally empty shell has one too.", "Energies are from the Fermi level, and states are counted down to −12 eV. A shell may have gaps between its marks, so its centre is a mean and needn't be a level. Weight in a distant band can pull a mark far out, and the centre too.", "Densities of states are of both spins, and are converged to about 5%, except beside narrow peaks and in dips. Those at the Fermi level are averaged over about 0.1 eV, so beside a steep edge they take in its tail.", "These states are calculated without spin–orbit coupling, which would split Pt 5d."], "caution": "Some of these results are doubtful; see the notes after them.", "values": {"filled_shells": {"Pt 5d": {"electrons_per_atom": 9.5, "centre_eV": -3.41, "lower_mark_eV": -4.5, "upper_mark_eV": -2.1}, "Cu 3d": {"electrons_per_atom": 9.9, "centre_eV": -3.13, "lower_mark_eV": -3.8, "upper_mark_eV": -2.5}}, "states_at_the_fermi_level_per_eV_per_atom": 0.3, "mean_states_per_eV_per_atom_in_ranges_from_the_fermi_level": {"−1.5 to 0 eV": 0.34, "−0.3 to 0 eV": 0.31, "0 to 0.3 eV": 0.28, "0 to 1.5 eV": 0.26}, "shares_at_the_fermi_level_percent": {"Cu 3d": 8, "Pt 5d": 5, "the rest": 87}, "states_at_the_fermi_level_per_eV_per_atom_of_its_element": {"Pt 5d": 0.17, "Cu 3d": 0.06}}, "structure": {"cell": {"a": 4.42, "b": 13.287, "c": 6.231}, "sites": [["Mg", "4k", 0, 0, 0.2502], ["Mg", "8n", 0, 0.3335, 0.2494], ["Pt", "2b", 0.5, 0, 0], ["Cu", "2c", 0.5, 0, 0.5], ["Cu", "4i", 0, 0.1659, 0], ["Cu", "4j", 0, 0.1672, 0.5]], "relaxed_in": "r²SCAN", "starting_structure": "a calculated one from the Alexandria database"}, "ground_state": {"method": "r²SCAN", "program": "our DFT code", "energy_above_hull_meV_per_atom": 75, "magnetic_order": "none"}, "notes_on_the_results": {"notes": ["Within 1.5 eV of the Fermi level the density of states, per eV and atom and averaged over about 0.1 eV, is highest (0.36) at −1.40 eV. Within 1.5 eV of the Fermi level it is lowest (0.24) at +0.95 eV.", "The rest of the states lies in shells that aren't named, such as most elements' outer s, or in no orbital, as between the atoms. At the Fermi level it is so large that the named shells are a poor description. Most metals' empty p shells aren't projected on, so their neighbours' counts and shares take in part of that weight.", "The remaining notes are on the crystal's structure and ground state.", "The crystal's relaxation began in space group P2/m with 12 atoms in the primitive cell, and ended within 0.03 Å of the higher symmetry of space group Cmmm."]}, "run_times": {"this_property": ["Our DFT code, r²SCAN single point with density of states (12 atoms, 324 k-points, 1,760-point k-mesh for the density of states): 78 s on 16 vCPUs (Intel Xeon)."]}}